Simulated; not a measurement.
{"formula": "NiRuS4", "space_group": "P2_1/c", "property": "electric field gradients and quadrupole couplings", "method": {"name": "r²SCAN", "program": "our DFT code", "known_error": "In our tests on 74 crystals, none a known magnet or with a U, 83 quadrupole couplings lay typically 10% from the measured ones, but small ones can be far off, and in four salts with nearly degenerate d orbitals Fe's Mössbauer splittings were mostly 1.6 to 3 times too large."}, "notes": ["The gradients are for atoms at rest. Vzz is the tensor's principal value of largest size. A coupling is the size of eQVzz/h, for the isotope's tabulated quadrupole moment Q (Stone, IAEA, INDC(NDS)-0833, 2021). A site's number counts its element's sites in the structure's order.", "The gradient at Ni is less sure than the known error says. In our repeats of gradients over 0.3 × 10²¹ V/m² that passed our other checks, our DFT code's and VASP's sizes differed by over a quarter at 17 of 48 sites of Ni and 12 of 44 of Ir, against 4% of all others.", "The remaining notes are on the crystal's structure and ground state.", "r²SCAN's large moments can open a gap in a chalcogenide or pnictide of Fe, Co or Ni that is really a metal, as FeSe is, though a real gap may also be over twice as wide.", "r²SCAN can choose the wrong magnetic order, or give one to a crystal that really has none."], "values": {"sites": {"Ni": {"Vzz_1e21_V_per_m2": -2.09, "asymmetry": 0.25, "isotope": "61Ni", "quadrupole_coupling_size_MHz": 8.18, "highest_NQR_line_MHz": 4.13}, "Ru": {"Vzz_1e21_V_per_m2": -3.84, "asymmetry": 0.18, "isotope": "101Ru", "quadrupole_coupling_size_MHz": 42.7, "highest_NQR_line_MHz": 12.7}, "S1": {"Vzz_1e21_V_per_m2": 19.1, "asymmetry": 0.18, "Vzz_axis": "towards a neighbouring S", "isotope": "33S", "quadrupole_coupling_size_MHz": 32.0, "highest_NQR_line_MHz": 16.1}, "S2": {"Vzz_1e21_V_per_m2": 17.5, "asymmetry": 0.18, "Vzz_axis": "towards a neighbouring S", "isotope": "33S", "quadrupole_coupling_size_MHz": 29.4, "highest_NQR_line_MHz": 14.8}}}, "structure": {"cell": {"a": 5.663, "b": 5.66, "c": 5.662, "beta": 89.88}, "sites": [["Ni", "2a", 0, 0, 0], ["Ru", "2d", 0.5, 0, 0.5], ["S", "4e", 0.1103, 0.1055, 0.604], ["S", "4e", 0.396, 0.6114, 0.6122]], "relaxed_in": "r²SCAN", "starting_structure": "a calculated one from the Materials Project"}, "ground_state": {"method": "r²SCAN", "program": "our DFT code", "energy_above_hull_meV_per_atom": 14, "magnetic_order": "antiferromagnetic"}, "notes_on_the_results": {"notes": ["By Löwdin's projections, S1's p orbital along the axis of Vzz holds 1.11 electrons, and the two across it 1.64 each on average; S2's p orbital along the axis of Vzz holds 1.13 electrons, and the two across it 1.59 each on average. These counts move charge from anions to cations, so they compare only between sites with like neighbours, and to about 0.03 electron. In our tests such counts followed large changes of a gradient, but not always those of about 10%.", "The gradients are those of the magnetic state, whose order, uneven filling of the orbitals or slight distortion can give a site a gradient or an asymmetry that the structure's symmetry forbids. Where it makes a site's atoms differ, the largest is given. Vzz runs from −2.09 to −1.57 at Ni and from −3.84 to −3.43 at Ru. An NQR line leaves out the hyperfine field of that order, which would split it."]}, "run_times": {"this_property": ["Our DFT code, r²SCAN single point with electric field gradients (24 atoms, 5×5×5 k-mesh, spin-polarised): 39 s on 16 vCPUs (AMD EPYC).", "Our DFT code, r²SCAN single point (24 atoms, 5×5×5 k-mesh, spin-polarised): 54 s on 16 vCPUs (AMD EPYC).", "Together these used 25 vCPU-minutes."]}}